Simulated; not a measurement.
{"formula": "C8H4N4O2Pb", "space_group": "C222_1", "property": "Bader charges", "method": {"name": "r²SCAN+rVV10, with Bader's analysis of the density", "program": "our DFT code", "known_error": "In our tests on over 100 crystals, our DFT code's and VASP's mean charges of an element differed by 0.01 e in the median, and by about 0.3 e at most, in perchlorates, where our DFT code's match a calculation with all the electrons."}, "notes": ["Sites are numbered by element in the order of the structure's list, and are given only where an element's atoms differ by 0.05 e or more.", "A Bader charge is not an oxidation state: in a salt it's usually smaller, and in an alloy it also counts how the atoms share the space.", "Our own script averages the atoms' charges, and gives any maximum of the density on a bond between two like atoms of a non-metal or metalloid to those atoms.", "The values leave out spin–orbit coupling.", "The remaining notes are on the crystal's structure and ground state.", "The gap in r²SCAN+rVV10 is typically 20 to 30% too narrow, by our tests."], "caution": "The crystal's structure or ground state is in some doubt; see the notes after the results.", "structure": {"cell": {"a": 7.006, "b": 17.06, "c": 7.329}, "sites": [["Pb", "4b", 0, 0.0617, 0.25], ["C", "4b", 0, 0.56, 0.25], ["C", "4b", 0, 0.6455, 0.25], ["C", "4b", 0, 0.8087, 0.25], ["C", "4b", 0, 0.8954, 0.25], ["C", "8c", 0.1072, 0.3134, 0.6201], ["C", "8c", 0.1064, 0.2322, 0.62], ["O", "8c", 0.0164, 0.0672, 0.6018], ["N", "8c", 0.092, 0.4407, 0.2617], ["N", "8c", 0.1544, 0.485, 0.7287], ["H", "8c", 0.1837, 0.3456, 0.5154], ["H", "8c", 0.1905, 0.1999, 0.5209]], "relaxed_in": "r²SCAN+rVV10", "starting_structure": "a measured one from the Crystallography Open Database"}, "values": {"mean_charges_e": {"Pb": 1.44, "C": 0.32, "O": -1.26, "N": -0.46, "H": 0.09}, "charges_of_unlike_sites_e": {"C1": 1.05, "C2": -0.02, "C3": -0.02, "C4": 1.69, "C5": -0.04, "C6": -0.02, "N1": -0.12, "N2": -0.8}, "mean_basin_volumes_Å3": {"Pb": 25.0, "C": 10.0, "O": 14.2, "N": 13.5, "H": 6.4}}, "ground_state": {"method": "r²SCAN+rVV10", "program": "our DFT code", "energy_above_hull_meV_per_atom": 242, "magnetic_order": "none"}, "notes_on_the_results": {"notes": ["The basins leave out 3% of the cell, where the density is under 0.001 electrons per bohr³.", "The remaining notes are on the crystal's structure and ground state.", "Its volume ends 5% smaller than in the measured structure from which it began."]}, "run_times": {"this_property": ["Our DFT code, r²SCAN+rVV10 single point with Bader charges (38 atoms, 96 k-points): 22 s on 16 vCPUs (AMD EPYC)."]}}